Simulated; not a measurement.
{"formula": "V3Co", "space_group": "Pm-3n", "property": "electric field gradients and quadrupole couplings", "method": {"name": "r²SCAN", "program": "dft", "known_error": "In our tests on 74 crystals, 83 quadrupole couplings of various elements lay typically 10% from the measured ones, and within 25% four times in five, though small ones can be far off."}, "notes": ["The gradients are for atoms at rest. Vzz is the tensor's principal value of largest size. A coupling is the size of eQVzz/h, for the isotope's tabulated quadrupole moment Q (Stone, IAEA, INDC(NDS)-0833, 2021)."], "values": {"sites": {"V": {"Vzz_1e21_V_per_m2": 3.49, "asymmetry": 0.0, "Vzz_axis": "along ⟨100⟩ (towards a neighbouring V)", "isotope": "51V", "quadrupole_coupling_size_MHz": 4.39, "highest_NQR_line_MHz": 0.941}, "Co": {"Vzz_1e21_V_per_m2": 0.0}}}, "structure": {"cell": {"a": 4.616}, "sites": [["V", "6c", 0.25, 0, 0.5], ["Co", "2a", 0, 0, 0]], "relaxed_in": "r²SCAN", "starting_structure": "a calculated one from the Materials Project"}, "ground_state": {"method": "r²SCAN", "program": "dft", "energy_above_hull_meV_per_atom": 0, "magnetic_order": "none"}, "notes_on_the_results": {"notes": ["By Löwdin's projections, V's d orbitals hold 4.03 electrons, and dxy + dx²−y² − (dxz + dyz)/2 − dz² is −0.38, with z along the axis of Vzz. These counts move charge from anions to cations, so they compare only between sites with like neighbours, and to about 0.03 electron. A positive imbalance makes Vzz more positive, but uneven p orbitals, which aren't counted, often outweigh it."]}, "run_times": {"this_property": ["r²SCAN single point with electric field gradients, 2 runs (8 atoms): 7 s (2,048 k-points) and 14 s (4,394 k-points) on 4 vCPUs (AMD EPYC).", "r²SCAN single point (8 atoms, 11×11×11 k-mesh): 10 s on 4 vCPUs (AMD EPYC).", "Together these used 2.1 vCPU-minutes."]}}